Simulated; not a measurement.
{"material": "VCoSi on SiGe(110)", "family": "metallic compounds on silicon and germanium", "design": {"semiconductor": "SiGe", "face": "(110)", "contact": "VCoSi"}, "name": "VCoSi on SiGe(110)", "semiconductor": "SiGe", "semiconductor_face": "(110)", "contact": "VCoSi", "contact_structure": "relaxed from COD 8102916", "contact_space_group": "Pnma", "spin": "none, so any magnetic order is left out", "terminating_element": null, "segregated_element": null, "method": "Periodic cells of alternating semiconductor and contact, each with two interfaces and its own orientation of the contact, which takes the strain. The learned potential PET-MAD chose each cell's endings and arrangement. Our DFT code then relaxed all but the semiconductor's middle in r²SCAN (PAW, 480 eV). A barrier joins r²SCAN's Fermi level to the bulk's HSE06 band edges through the electrostatic potential in that middle, with spin–orbit coupling in the valence edge. It and the interface energy are means of the cell's two interfaces. The interface energy is against the bulk semiconductor and the strained contact, whose strain energy is the learned potential's, at the chemical potentials given, which are in the middle of any range that is left free, and against the pure element for any added atoms. That with no reservoir has each cell at the potentials that favour it least, of those that the two crystals allow. A relaxation has settled once its forces are under 0.12 eV/Å and the next step promises under 0.03 eV, or once they are under 0.35 eV/Å and two steps have gained under 0.03 eV.", "check_against_measurements": {"summary": "This method failed its comparison with measurements on such contacts. Against published barriers of 12 compound contacts on Si and Ge, half of them sputtered nitrides and most with one reading, it was 0.30 eV off (root mean square). The difference between two contacts was 0.36 eV off, which is worse than the 0.26 eV of predicting none, and had the right sign in only 7 of 18 pairs that differ by 0.2 eV or more. Three of the nitrides, including the worst miss, had an amorphous layer at the interface, which the calculation lacks, but it fails without them too. SiGe and interface energies are unchecked. So these values are this method's, and aren't known to be a real contact's.", "properties": {}}, "notes": ["every interface is clean and at 0 K; the search lets the outer 3 to 4 Å of each crystal mix, which for a reactive metal can take up most or all of the contact, as that may be only 11 Å thick", "the search is short and can miss the lowest arrangement, and the barriers have no image lowering or band bending", "the k-mesh is shifted to leave out the zone's centre, so states at a band's very edge aren't sampled; a negative barrier means that the Fermi level lies in the band, and its size is rough", "VASP supplied the band edges' small steps from the k-mesh to the true extrema, and the spin–orbit shift", "SiGe is an ordered crystal, which stands for the alloy with equal parts"], "electron_barrier_eV": 0.63, "hole_barrier_eV": 0.4, "hse06_band_gap_eV": 1.03, "interface_energy_J_per_m2": 1.36, "interface_energy_with_no_reservoir_J_per_m2": 1.56, "values_are": "means over the cells", "cells_without_a_result": 0, "barrier_standard_error_eV": 0.08, "barrier_standard_error_is": "from the 0.14 eV by which such a contact's cells usually scatter", "chemical_potentials_against_the_elements_eV": {"Si": 0.01, "Ge": 0.01, "V": -0.83, "Co": -0.83}, "cells": [{"contact_face": "(001)", "contact_strains_percent": [5.9, -1.5], "area_angstrom2": 108.7, "formula": "Co50Ge65Si115V50", "electron_barrier_eV": 0.56, "hole_barrier_eV": 0.47, "interface_energy_J_per_m2": 1.15, "k_mesh": [4, 2, 1], "largest_force_eV_per_angstrom": 0.08, "relaxation_settled": true, "thickest_mixed_layer_angstrom": 0.0, "contact_atoms": 150, "contact_atoms_over_3.6_angstrom_from_the_semiconductors": 102, "structure_from_the_learned_potential": {"lattice_angstrom": [[3.921, 5.545, 0.0], [-11.762, 11.089, 0.0], [0.378, 3.318, 42.034]], "species": ["Co", "Co", "Co", "Co", "Co", "Si", "Si", "Si", "Si", "Si", "V", "V", "V", "V", "V", "V", "V", "V", "V", "V", "Si", "Si", "Si", "Si", "Si", "Co", "Co", "Co", "Co", "Co", "Si", "Ge", "Si", "Si", "Si", "Ge", "Si", "Ge", "Ge", "Ge", "Ge", "Ge", "Si", "Ge", "Si", "Ge", "Si", "Ge", "Si", "Si", "Si", "Ge", "Si", "Si", "Ge", "Si", "Ge", "Ge", "Si", "Ge", "Si", "Si", "Si", "Si", "Si", "Ge", "Ge", "Ge", "Ge", "Ge", "Si", "Si", "Si", "Si", "Si", "Ge", "Ge", "Ge", "Ge", "Ge", "Si", "Si", "Si", "Si", "Si", "Ge", "Ge", "Ge", "Ge", "Ge", "Si", "Si", "Si", "Si", "Si", "Ge", "Ge", "Ge", "Ge", "Ge", "Si", "Si", "Si", "Si", "Si", "Ge", "Ge", "Ge", "Ge", "Ge", "Si", "Si", "Si", "Si", "Si", "Ge", "Ge", "Ge", "Ge", "Ge", "Si", "Si", "Si", "Si", "Si", "Ge", "Ge", "Ge", "Ge", "Ge", "Ge", "Si", "Ge", "Ge", "Si", "Ge", "Si", "Si", "Ge", "Si", "Si", "Si", "Ge", "Si", "Ge", "Si", "Ge", "Si", "Ge", "Ge", "Ge", "Ge", "Ge", "Si", "Ge", "Si", "Si", "Si", "Ge", "Si", "Co", "Co", "Co", "Co", "Co", "Si", "Si", "Si", "Si", "Si", "V", "V", "V", "V", "V", "V", "V", "V", "V", "V", "Si", "Si", "Si", "Si", "Si", "Co", "Co", "Co", "Co", "Co", "Co", "Co", "Co", "Co", "Co", "Si", "Si", "Si", "Si", "Si", "V", "V", "V", "V", "V", "V", "V", "V", "V", "V", "Si", "Si", "Si", "Si", "Si", "Co", "Co", "Co", "Co", "Co", "Co", "Co", "Co", "Co", "Co", "Si", "Si", "Si", "Si", "Si", "V", "V", "V", "V", "V", "V", "V", "V", "V", "V", "Si", "Si", "Si", "Si", "Si", "Co", "Co", "Co", "Co", "Co", "Co", "Co", "Co", "Co", "Co", "Si", "Si", "Si", "Si", "Si", "V", "V", "V", "V", "V", "V", "V", "V", "V", "V", "Si", "Si", "Si", "Si", "Si", "Co", "Co", "Co", "Co", "Co"], "cartesian_positions_angstrom": [[-3.976, 4.133, -15.657], [1.478, 6.371, -15.666], [-5.533, 7.497, -15.631], [-8.722, 14.119, -15.628], [-7.147, 10.823, -15.616], [-3.674, 12.2, -15.311], [-9.196, 9.962, -15.257], [-2.097, 8.86, -15.231], [0.966, 2.184, -15.252], [-0.545, 5.5, -15.21], [-1.403, 3.168, -14.959], [-7.684, 16.52, -14.825], [-2.899, 6.555, -14.797], [-6.082, 13.202, -14.824], [-4.487, 9.896, -14.798], [1.489, 4.319, -14.042], [-7.269, 8.774, -13.913], [-1.779, 11.012, -13.9], [-0.154, 7.647, -13.875], [-8.945, 12.088, -13.876], [-3.281, 4.492, -13.561], [-6.384, 11.108, -13.494], [-4.767, 7.781, -13.488], [2.179, 6.57, -13.518], [-7.948, 14.35, -13.469], [-4.337, 11.94, -13.222], [-9.892, 9.732, -13.15], [-2.706, 8.54, -13.116], [-1.128, 4.825, -13.117], [0.108, 2.338, -13.105], [-1.839, 6.752, -12.227], [-11.143, 11.332, -12.19], [-5.392, 13.466, -12.108], [-1.982, 2.89, -12.097], [-6.516, 7.22, -12.058], [-3.753, 10.155, -11.98], [-9.654, 13.61, -11.93], [-8.045, 10.334, -11.921], [-0.942, 9.469, -11.828], [0.643, 4.549, -11.725], [-2.038, 6.558, -9.853], [1.951, 7.221, -9.86], [0.034, 0.333, -9.841], [-5.794, 12.559, -9.852], [-4.089, 5.225, -9.862], [-5.943, 6.764, -9.779], [-7.78, 11.232, -9.763], [-9.675, 12.683, -9.687], [-4.0, 10.968, -9.713], [0.151, 5.59, -9.647], [-2.032, 8.134, -7.938], [-7.774, 15.406, -7.935], [-5.923, 8.246, -7.881], [-5.859, 13.947, -7.905], [-7.798, 9.736, -7.877], [-1.942, 2.864, -7.808], [-3.952, 9.568, -7.816], [-4.025, 4.032, -7.814], [-9.697, 14.001, -7.749], [0.071, 4.191, -7.736], [-7.804, 11.094, -5.889], [-3.98, 5.5, -5.898], [-3.944, 11.056, -5.903], [-11.716, 11.134, -5.891], [0.009, 5.594, -5.829], [-5.868, 12.514, -5.927], [-2.008, 6.887, -5.887], [-5.918, 6.907, -5.886], [-9.741, 12.5, -5.874], [1.99, 6.955, -5.886], [-5.881, 13.861, -3.921], [-1.96, 8.317, -3.921], [-5.881, 8.317, -3.921], [-9.802, 13.861, -3.921], [-1.96, 2.772, -3.921], [-7.841, 9.703, -3.921], [-3.921, 4.158, -3.921], [-3.921, 9.703, -3.921], [-7.841, 15.248, -3.921], [0.0, 4.158, -3.921], [-7.841, 11.089, -1.96], [-3.921, 5.545, -1.96], [-3.921, 11.089, -1.96], [0.0, 0.0, -1.96], [0.0, 5.545, -1.96], [-5.881, 12.475, -1.96], [-1.96, 6.931, -1.96], [-5.881, 6.931, -1.96], [-9.802, 12.475, -1.96], [1.96, 6.931, -1.96], [-5.881, 13.861, 0.0], [-1.96, 8.317, 0.0], [-5.881, 8.317, 0.0], [-9.802, 13.861, 0.0], [-1.96, 2.772, 0.0], [-7.841, 9.703, 0.0], [-3.921, 4.158, 0.0], [-3.921, 9.703, 0.0], [-7.841, 15.248, 0.0], [0.0, 4.158, 0.0], [-7.841, 11.089, 1.96], [-3.921, 5.545, 1.96], [-3.921, 11.089, 1.96], [-11.762, 11.089, 1.96], [0.0, 5.545, 1.96], [-5.881, 12.475, 1.96], [-1.96, 6.931, 1.96], [-5.881, 6.931, 1.96], [-9.802, 12.475, 1.96], [1.96, 6.931, 1.96], [-5.881, 13.861, 3.921], [-1.96, 8.317, 3.921], [-5.881, 8.317, 3.921], [1.96, 2.772, 3.921], [-1.96, 2.772, 3.921], [-7.841, 9.703, 3.921], [-3.921, 4.158, 3.921], [-3.921, 9.703, 3.921], [-7.841, 15.248, 3.921], [0.0, 4.158, 3.921], [-7.907, 11.043, 5.899], [-3.881, 5.587, 5.892], [-3.917, 11.137, 5.829], [-11.791, 11.053, 5.903], [0.032, 5.547, 5.889], [-5.935, 12.429, 5.887], [-1.905, 6.954, 5.873], [-5.857, 6.953, 5.886], [-9.845, 12.45, 5.884], [1.967, 6.967, 5.926], [-3.86, 9.729, 7.734], [-1.865, 8.451, 7.748], [-7.956, 9.57, 7.814], [-7.883, 15.106, 7.815], [-5.873, 8.402, 7.809], [0.034, 4.186, 7.874], [-1.948, 2.854, 7.902], [-9.854, 13.785, 7.879], [-3.864, 4.311, 7.934], [-5.964, 13.673, 7.939], [-3.784, 11.123, 9.646], [-7.935, 16.506, 9.712], [-1.844, 7.129, 9.686], [0.05, 5.679, 9.762], [-9.877, 12.3, 9.778], [-8.023, 10.762, 9.861], [2.035, 7.007, 9.847], [-3.899, 5.871, 9.84], [-5.904, 7.209, 9.859], [-5.972, 12.092, 9.849], [-3.291, 10.076, 11.722], [-8.793, 9.463, 11.829], [-0.215, 4.783, 11.921], [-1.823, 8.054, 11.931], [-7.692, 15.685, 11.978], [-10.447, 12.76, 12.056], [-5.917, 8.426, 12.093], [-1.481, 2.366, 12.103], [-3.318, 5.774, 12.189], [-5.774, 12.288, 12.224], [-3.824, 7.872, 13.104], [-5.061, 10.365, 13.116], [-6.638, 14.077, 13.116], [-2.062, 4.174, 13.147], [-0.424, 0.84, 13.218], [-0.12, 8.798, 13.466], [-5.677, 6.566, 13.518], [-8.7, 13.322, 13.488], [1.45, 5.556, 13.495], [-7.211, 10.032, 13.562], [-1.112, 6.536, 13.873], [-8.01, 7.647, 13.871], [-9.632, 11.008, 13.898], [0.559, 3.224, 13.907], [-2.447, 9.86, 14.041], [1.744, 7.652, 14.819], [-8.422, 15.434, 14.804], [-6.834, 12.097, 14.798], [-3.777, 5.424, 14.825], [-5.337, 8.709, 14.961], [-4.482, 11.044, 15.209], [-6.032, 14.402, 15.231], [-2.97, 7.724, 15.248], [-1.369, 4.411, 15.254], [0.233, 1.104, 15.308], [0.68, 5.27, 15.615], [-0.898, 8.569, 15.626], [-9.468, 13.035, 15.632], [-6.38, 6.37, 15.666], [-7.912, 9.676, 15.659], [-10.261, 10.715, 16.437], [-0.09, 2.977, 16.449], [-1.674, 6.282, 16.428], [-3.244, 9.599, 16.465], [-4.8, 12.913, 16.417], [1.966, 3.816, 16.808], [0.382, 7.127, 16.826], [-5.105, 4.899, 16.832], [-6.712, 8.22, 16.913], [-8.208, 11.568, 16.81], [-7.426, 13.871, 17.235], [2.735, 6.106, 17.259], [-2.752, 3.881, 17.241], [-4.337, 7.22, 17.261], [-5.851, 10.515, 17.242], [-10.185, 12.759, 18.127], [-0.002, 4.995, 18.132], [-1.569, 8.314, 18.146], [-3.131, 11.62, 18.169], [-8.628, 9.445, 18.161], [-10.978, 10.455, 18.562], [-0.789, 2.693, 18.568], [-2.364, 6.014, 18.558], [-3.93, 9.335, 18.596], [-5.486, 12.67, 18.557], [2.657, 4.053, 18.944], [1.081, 7.381, 18.952], [-4.409, 5.16, 18.959], [-5.981, 8.49, 19.0], [-7.536, 11.82, 18.948], [-6.756, 14.125, 19.75], [-0.484, 0.817, 19.746], [-2.059, 4.144, 19.744], [-3.624, 7.461, 19.761], [-5.194, 10.804, 19.765], [-8.803, 13.273, 20.142], [1.389, 5.507, 20.136], [-0.184, 8.836, 20.148], [-5.67, 6.615, 20.166], [-7.244, 9.958, 20.163], [-9.597, 10.975, 20.569], [0.603, 3.206, 20.565], [-0.973, 6.534, 20.557], [-2.538, 9.866, 20.584], [-8.033, 7.646, 20.579], [-8.424, 15.404, 21.46], [-2.146, 2.095, 21.449], [-3.721, 5.424, 21.465], [-5.287, 8.757, 21.478], [-6.852, 12.087, 21.465], [-6.063, 14.386, 21.885], [0.209, 1.074, 21.877], [-1.356, 4.392, 21.868], [-2.933, 7.736, 21.881], [-4.496, 11.058, 21.898], [-9.507, 13.018, 22.276], [0.691, 5.242, 22.265], [-0.884, 8.582, 22.278], [-6.369, 6.36, 22.296], [-7.937, 9.69, 22.29], [-10.294, 10.711, 23.073], [-0.097, 2.94, 23.07], [-1.67, 6.266, 23.034], [-3.232, 9.601, 23.089], [-4.803, 12.929, 23.087], [1.95, 3.795, 23.467], [0.382, 7.111, 23.437], [-5.098, 4.902, 23.483], [-6.674, 8.237, 23.476], [-8.242, 11.567, 23.461], [-7.448, 13.867, 23.898], [2.746, 6.095, 23.885], [-2.738, 3.853, 23.868], [-4.32, 7.223, 23.884], [-5.877, 10.542, 23.915], [-10.198, 12.751, 24.79], [-0.022, 4.996, 24.771], [-1.539, 8.29, 24.799], [-3.116, 11.649, 24.806], [-8.636, 9.435, 24.778], [-10.986, 10.452, 25.202], [-0.787, 2.677, 25.198], [-2.397, 5.996, 25.122], [-3.894, 9.345, 25.227], [-5.481, 12.688, 25.227], [2.644, 4.061, 25.598], [1.075, 7.375, 25.566], [-4.404, 5.144, 25.619], [-5.946, 8.493, 25.598], [-7.535, 11.848, 25.58]]}, "structure_relaxed_in_r2scan": {"lattice_angstrom": [[3.921, 5.545, 0.0], [-11.762, 11.089, 0.0], [0.363, 3.307, 42.044]], "species": ["Co", "Co", "Co", "Co", "Co", "Si", "Si", "Si", "Si", "Si", "V", "V", "V", "V", "V", "V", "V", "V", "V", "V", "Si", "Si", "Si", "Si", "Si", "Co", "Co", "Co", "Co", "Co", "Si", "Ge", "Si", "Si", "Si", "Ge", "Si", "Ge", "Ge", "Ge", "Ge", "Ge", "Si", "Ge", "Si", "Ge", "Si", "Ge", "Si", "Si", "Si", "Ge", "Si", "Si", "Ge", "Si", "Ge", "Ge", "Si", "Ge", "Si", "Si", "Si", "Si", "Si", "Ge", "Ge", "Ge", "Ge", "Ge", "Si", "Si", "Si", "Si", "Si", "Ge", "Ge", "Ge", "Ge", "Ge", "Si", "Si", "Si", "Si", "Si", "Ge", "Ge", "Ge", "Ge", "Ge", "Si", "Si", "Si", "Si", "Si", "Ge", "Ge", "Ge", "Ge", "Ge", "Si", "Si", "Si", "Si", "Si", "Ge", "Ge", "Ge", "Ge", "Ge", "Si", "Si", "Si", "Si", "Si", "Ge", "Ge", "Ge", "Ge", "Ge", "Si", "Si", "Si", "Si", "Si", "Ge", "Ge", "Ge", "Ge", "Ge", "Ge", "Si", "Ge", "Ge", "Si", "Ge", "Si", "Si", "Ge", "Si", "Si", "Si", "Ge", "Si", "Ge", "Si", "Ge", "Si", "Ge", "Ge", "Ge", "Ge", "Ge", "Si", "Ge", "Si", "Si", "Si", "Ge", "Si", "Co", "Co", "Co", "Co", "Co", "Si", "Si", "Si", "Si", "Si", "V", "V", "V", "V", "V", "V", "V", "V", "V", "V", "Si", "Si", "Si", "Si", "Si", "Co", "Co", "Co", "Co", "Co", "Co", "Co", "Co", "Co", "Co", "Si", "Si", "Si", "Si", "Si", "V", "V", "V", "V", "V", "V", "V", "V", "V", "V", "Si", "Si", "Si", "Si", "Si", "Co", "Co", "Co", "Co", "Co", "Co", "Co", "Co", "Co", "Co", "Si", "Si", "Si", "Si", "Si", "V", "V", "V", "V", "V", "V", "V", "V", "V", "V", "Si", "Si", "Si", "Si", "Si", "Co", "Co", "Co", "Co", "Co", "Co", "Co", "Co", "Co", "Co", "Si", "Si", "Si", "Si", "Si", "V", "V", "V", "V", "V", "V", "V", "V", "V", "V", "Si", "Si", "Si", "Si", "Si", "Co", "Co", "Co", "Co", "Co"], "cartesian_positions_angstrom": [[-3.979, 4.149, -15.654], [1.467, 6.381, -15.633], [-5.552, 7.509, -15.609], [-8.716, 14.138, -15.617], [-7.146, 10.837, -15.611], [-3.685, 12.188, -15.298], [-9.192, 9.956, -15.268], [-2.094, 8.864, -15.238], [0.976, 2.197, -15.248], [-0.553, 5.491, -15.218], [-1.414, 3.17, -14.948], [-7.664, 16.549, -14.794], [-2.898, 6.586, -14.758], [-6.081, 13.209, -14.802], [-4.473, 9.893, -14.779], [1.492, 4.327, -14.019], [-7.253, 8.777, -13.896], [-1.769, 11.035, -13.91], [-0.116, 7.662, -13.861], [-8.92, 12.07, -13.872], [-3.276, 4.503, -13.582], [-6.368, 11.108, -13.508], [-4.747, 7.784, -13.489], [2.213, 6.586, -13.521], [-7.939, 14.366, -13.482], [-4.329, 11.959, -13.199], [-9.884, 9.74, -13.163], [-2.69, 8.571, -13.108], [-1.134, 4.837, -13.115], [0.119, 2.346, -13.078], [-1.804, 6.778, -12.228], [-11.143, 11.331, -12.184], [-5.41, 13.48, -12.122], [-1.963, 2.908, -12.101], [-6.503, 7.204, -12.064], [-3.744, 10.172, -11.978], [-9.645, 13.618, -11.937], [-8.056, 10.36, -11.936], [-0.941, 9.492, -11.853], [0.545, 4.43, -11.677], [-2.041, 6.538, -9.86], [1.942, 7.224, -9.87], [0.036, 0.326, -9.846], [-5.806, 12.564, -9.855], [-4.107, 5.223, -9.836], [-5.94, 6.786, -9.775], [-7.79, 11.222, -9.751], [-9.669, 12.695, -9.683], [-3.999, 10.976, -9.704], [0.15, 5.564, -9.632], [-2.035, 8.118, -7.929], [-7.779, 15.397, -7.925], [-5.921, 8.256, -7.862], [-5.865, 13.933, -7.893], [-7.809, 9.731, -7.864], [-1.95, 2.851, -7.804], [-3.945, 9.57, -7.809], [-4.032, 4.022, -7.799], [-9.708, 13.998, -7.733], [0.06, 4.186, -7.716], [-7.806, 11.092, -5.886], [-3.981, 5.498, -5.893], [-3.942, 11.051, -5.9], [-11.72, 11.132, -5.893], [0.006, 5.589, -5.823], [-5.868, 12.51, -5.922], [-2.008, 6.883, -5.882], [-5.917, 6.907, -5.883], [-9.742, 12.497, -5.869], [1.986, 6.952, -5.885], [-5.881, 13.861, -3.921], [-1.96, 8.317, -3.921], [-5.881, 8.317, -3.921], [-9.802, 13.861, -3.921], [-1.96, 2.772, -3.921], [-7.841, 9.703, -3.921], [-3.921, 4.158, -3.921], [-3.921, 9.703, -3.921], [-7.841, 15.248, -3.921], [0.0, 4.158, -3.921], [-7.841, 11.089, -1.96], [-3.921, 5.545, -1.96], [-3.921, 11.089, -1.96], [0.0, 0.0, -1.96], [0.0, 5.545, -1.96], [-5.881, 12.475, -1.96], [-1.96, 6.931, -1.96], [-5.881, 6.931, -1.96], [-9.802, 12.475, -1.96], [1.96, 6.931, -1.96], [-5.881, 13.861, 0.0], [-1.96, 8.317, 0.0], [-5.881, 8.317, 0.0], [-9.802, 13.861, 0.0], [-1.96, 2.772, 0.0], [-7.841, 9.703, 0.0], [-3.921, 4.158, 0.0], [-3.921, 9.703, 0.0], [-7.841, 15.248, 0.0], [0.0, 4.158, 0.0], [-7.841, 11.089, 1.96], [-3.921, 5.545, 1.96], [-3.921, 11.089, 1.96], [-11.762, 11.089, 1.96], [0.0, 5.545, 1.96], [-5.881, 12.475, 1.96], [-1.96, 6.931, 1.96], [-5.881, 6.931, 1.96], [-9.802, 12.475, 1.96], [1.96, 6.931, 1.96], [-5.881, 13.861, 3.921], [-1.96, 8.317, 3.921], [-5.881, 8.317, 3.921], [1.96, 2.772, 3.921], [-1.96, 2.772, 3.921], [-7.841, 9.703, 3.921], [-3.921, 4.158, 3.921], [-3.921, 9.703, 3.921], [-7.841, 15.248, 3.921], [0.0, 4.158, 3.921], [-7.906, 11.04, 5.893], [-3.883, 5.586, 5.893], [-3.919, 11.132, 5.822], [-11.787, 11.049, 5.899], [0.031, 5.544, 5.886], [-5.934, 12.424, 5.88], [-1.904, 6.95, 5.868], [-5.859, 6.95, 5.883], [-9.842, 12.449, 5.881], [1.968, 6.963, 5.919], [-3.869, 9.725, 7.713], [-1.874, 8.448, 7.732], [-7.961, 9.561, 7.796], [-7.873, 15.108, 7.805], [-5.88, 8.39, 7.804], [0.024, 4.181, 7.862], [-1.952, 2.838, 7.891], [-9.85, 13.795, 7.861], [-3.866, 4.302, 7.922], [-5.963, 13.658, 7.927], [-3.783, 11.1, 9.63], [-7.93, 16.513, 9.699], [-1.838, 7.143, 9.68], [0.04, 5.67, 9.748], [-9.872, 12.323, 9.773], [-8.039, 10.76, 9.835], [2.025, 7.01, 9.85], [-3.896, 5.864, 9.841], [-5.912, 7.216, 9.868], [-5.973, 12.075, 9.857], [-3.399, 9.957, 11.672], [-8.799, 9.481, 11.85], [-0.231, 4.805, 11.932], [-1.821, 8.063, 11.934], [-7.681, 15.705, 11.973], [-10.44, 12.735, 12.061], [-5.901, 8.443, 12.097], [-1.501, 2.38, 12.115], [-3.317, 5.775, 12.179], [-5.742, 12.312, 12.226], [-3.82, 7.879, 13.073], [-5.074, 10.372, 13.112], [-6.63, 14.104, 13.104], [-2.06, 4.183, 13.155], [-0.426, 0.856, 13.195], [-0.116, 8.811, 13.476], [-5.649, 6.576, 13.515], [-8.686, 13.315, 13.487], [1.456, 5.549, 13.502], [-7.215, 10.037, 13.58], [-1.097, 6.513, 13.868], [-7.978, 7.653, 13.862], [-9.629, 11.022, 13.908], [0.571, 3.218, 13.892], [-2.448, 9.862, 14.016], [1.74, 7.651, 14.793], [-8.414, 15.424, 14.777], [-6.841, 12.119, 14.759], [-3.765, 5.448, 14.786], [-5.356, 8.702, 14.944], [-4.497, 11.024, 15.215], [-6.036, 14.396, 15.235], [-2.968, 7.73, 15.242], [-1.372, 4.397, 15.26], [0.216, 1.084, 15.294], [0.674, 5.275, 15.603], [-0.897, 8.58, 15.609], [-9.492, 13.037, 15.607], [-6.398, 6.369, 15.626], [-7.922, 9.681, 15.652], [-10.24, 10.718, 16.425], [-0.062, 2.965, 16.419], [-1.659, 6.281, 16.4], [-3.216, 9.599, 16.444], [-4.792, 12.901, 16.402], [1.978, 3.823, 16.799], [0.394, 7.132, 16.814], [-5.086, 4.918, 16.808], [-6.712, 8.216, 16.903], [-8.19, 11.581, 16.794], [-7.423, 13.879, 17.245], [2.748, 6.105, 17.263], [-2.734, 3.872, 17.256], [-4.337, 7.241, 17.267], [-5.835, 10.496, 17.261], [-10.16, 12.759, 18.11], [0.017, 5.001, 18.118], [-1.545, 8.318, 18.126], [-3.114, 11.622, 18.151], [-8.618, 9.453, 18.146], [-10.965, 10.468, 18.56], [-0.764, 2.706, 18.556], [-2.352, 6.03, 18.545], [-3.906, 9.351, 18.593], [-5.476, 12.68, 18.552], [2.679, 4.051, 18.939], [1.11, 7.382, 18.94], [-4.388, 5.161, 18.94], [-5.95, 8.492, 18.987], [-7.516, 11.816, 18.938], [-6.774, 14.132, 19.753], [-0.5, 0.827, 19.748], [-2.071, 4.154, 19.741], [-3.639, 7.47, 19.758], [-5.208, 10.81, 19.766], [-8.811, 13.266, 20.145], [1.382, 5.502, 20.138], [-0.188, 8.833, 20.145], [-5.678, 6.609, 20.164], [-7.249, 9.95, 20.163], [-9.605, 10.976, 20.584], [0.593, 3.21, 20.582], [-0.986, 6.542, 20.566], [-2.546, 9.87, 20.603], [-8.044, 7.649, 20.594], [-8.433, 15.411, 21.453], [-2.152, 2.101, 21.437], [-3.73, 5.426, 21.453], [-5.293, 8.757, 21.47], [-6.862, 12.092, 21.454], [-6.07, 14.38, 21.891], [0.205, 1.07, 21.884], [-1.362, 4.388, 21.873], [-2.938, 7.726, 21.887], [-4.503, 11.048, 21.902], [-9.52, 13.026, 22.284], [0.676, 5.251, 22.271], [-0.896, 8.587, 22.279], [-6.386, 6.366, 22.296], [-7.953, 9.699, 22.293], [-10.264, 10.711, 23.094], [-0.073, 2.941, 23.096], [-1.636, 6.268, 23.053], [-3.205, 9.596, 23.109], [-4.777, 12.926, 23.102], [1.964, 3.811, 23.483], [0.407, 7.127, 23.446], [-5.086, 4.912, 23.493], [-6.659, 8.25, 23.485], [-8.217, 11.579, 23.479], [-7.431, 13.87, 23.911], [2.766, 6.099, 23.904], [-2.722, 3.854, 23.886], [-4.31, 7.231, 23.899], [-5.852, 10.538, 23.932], [-10.189, 12.742, 24.776], [-0.026, 5.015, 24.767], [-1.527, 8.271, 24.779], [-3.119, 11.658, 24.796], [-8.631, 9.434, 24.775], [-10.983, 10.456, 25.218], [-0.779, 2.694, 25.227], [-2.404, 5.992, 25.136], [-3.884, 9.359, 25.252], [-5.479, 12.693, 25.24], [2.647, 4.059, 25.633], [1.092, 7.374, 25.596], [-4.404, 5.132, 25.641], [-5.935, 8.496, 25.62], [-7.518, 11.833, 25.62]]}}, {"contact_face": "(101)", "contact_strains_percent": [6.8, -3.5], "area_angstrom2": 65.2, "formula": "Co27Ge39Si65V24", "electron_barrier_eV": 0.76, "hole_barrier_eV": 0.28, "interface_energy_J_per_m2": 1.36, "k_mesh": [4, 4, 1], "largest_force_eV_per_angstrom": 0.117, "relaxation_settled": true, "thickest_mixed_layer_angstrom": 0.0, "contact_atoms": 77, "contact_atoms_over_3.6_angstrom_from_the_semiconductors": 48, "structure_from_the_learned_potential": {"lattice_angstrom": [[3.921, 5.545, 0.0], [-7.841, 5.545, 0.0], [0.229, 1.178, 39.517]], "species": ["Si", "V", "Si", "V", "V", "V", "Co", "Co", "Co", "Si", "Si", "Co", "Co", "Si", "Co", "Si", "Si", "Si", "Ge", "Si", "Ge", "Ge", "Ge", "Ge", "Si", "Ge", "Si", "Si", "Si", "Si", "Si", "Ge", "Ge", "Ge", "Si", "Si", "Si", "Ge", "Ge", "Ge", "Si", "Si", "Si", "Ge", "Ge", "Ge", "Si", "Si", "Si", "Ge", "Ge", "Ge", "Si", "Si", "Si", "Ge", "Ge", "Ge", "Si", "Si", "Si", "Ge", "Ge", "Ge", "Si", "Si", "Si", "Ge", "Ge", "Ge", "Si", "Si", "Si", "Ge", "Ge", "Ge", "Ge", "Si", "Si", "Ge", "Ge", "Si", "Si", "Ge", "Si", "Ge", "Si", "Ge", "Ge", "Ge", "Si", "Si", "Ge", "Si", "Co", "Co", "Co", "Si", "Si", "Co", "Co", "V", "V", "Si", "V", "V", "Si", "Si", "Si", "V", "V", "V", "V", "Co", "Co", "Si", "Si", "Co", "Co", "Co", "Co", "Si", "Si", "Co", "Co", "V", "V", "V", "V", "Si", "Si", "Si", "Si", "V", "V", "V", "V", "Co", "Co", "Si", "Si", "Co", "Co", "Co", "Co", "Si", "Si", "Co", "Co", "V", "V", "V", "V", "Si", "Si"], "cartesian_positions_angstrom": [[-0.694, 1.174, -15.062], [-3.988, 9.759, -15.052], [1.297, 3.916, -15.047], [-5.993, 6.969, -14.954], [-2.716, 2.643, -14.842], [-0.788, 5.337, -14.804], [-1.812, 8.006, -14.224], [-3.63, 5.422, -14.16], [1.603, 5.781, -13.821], [-5.745, 4.718, -13.745], [-3.922, 7.592, -13.712], [-0.176, 2.89, -13.585], [0.155, 0.326, -13.162], [-0.124, 7.049, -13.088], [2.348, 3.533, -13.053], [-2.027, 4.138, -12.988], [-1.556, 1.685, -12.26], [-6.454, 7.37, -12.134], [0.424, 4.648, -12.075], [-1.746, 8.362, -11.875], [-3.97, 4.58, -11.774], [-3.822, 9.707, -11.602], [-1.892, 7.004, -9.852], [2.023, 6.893, -9.857], [0.031, 5.565, -9.867], [-6.006, 6.904, -9.774], [-3.925, 5.75, -9.749], [-3.941, 10.974, -9.598], [-1.959, 2.802, -7.932], [-1.91, 8.329, -7.847], [1.924, 2.764, -7.841], [-3.9, 4.22, -7.877], [0.004, 4.177, -7.89], [-3.926, 9.612, -7.704], [-3.907, 5.556, -5.881], [-7.859, 5.55, -5.845], [0.009, 5.543, -5.9], [-1.933, 6.934, -5.886], [-5.894, 6.917, -5.882], [1.956, 6.96, -5.926], [-1.96, 8.317, -3.921], [-5.881, 8.317, -3.921], [-1.96, 2.772, -3.921], [-3.921, 4.158, -3.921], [-3.921, 9.703, -3.921], [0.0, 4.158, -3.921], [-3.921, 5.545, -1.96], [0.0, 0.0, -1.96], [0.0, 5.545, -1.96], [-1.96, 6.931, -1.96], [-5.881, 6.931, -1.96], [1.96, 6.931, -1.96], [-1.96, 8.317, 0.0], [-5.881, 8.317, 0.0], [-1.96, 2.772, 0.0], [-3.921, 4.158, 0.0], [-3.921, 9.703, 0.0], [0.0, 4.158, 0.0], [-3.921, 5.545, 1.96], [-7.841, 5.545, 1.96], [0.0, 5.545, 1.96], [-1.96, 6.931, 1.96], [-5.881, 6.931, 1.96], [1.96, 6.931, 1.96], [-1.96, 8.317, 3.921], [1.96, 2.772, 3.921], [-1.96, 2.772, 3.921], [-3.921, 4.158, 3.921], [-3.921, 9.703, 3.921], [0.0, 4.158, 3.921], [-3.918, 5.544, 5.897], [-7.831, 5.552, 5.903], [-0.026, 5.537, 5.857], [-1.965, 6.954, 5.913], [-5.858, 6.935, 5.89], [1.934, 6.91, 5.867], [-0.023, 4.027, 7.706], [-2.046, 2.77, 7.804], [-5.835, 8.325, 7.853], [-3.889, 9.734, 7.9], [-3.952, 4.219, 7.91], [-1.956, 8.33, 7.912], [-0.022, 5.361, 9.616], [1.876, 6.818, 9.646], [0.037, 0.153, 9.799], [-1.896, 6.844, 9.816], [-3.944, 5.614, 9.927], [-5.867, 7.115, 9.918], [-0.2, 4.31, 11.75], [-3.817, 4.13, 11.822], [1.508, 7.261, 11.955], [-1.216, 7.676, 11.985], [3.704, 5.451, 12.149], [1.832, 2.672, 12.147], [-2.475, 5.893, 12.474], [-1.926, 3.506, 13.15], [-0.03, 6.184, 13.202], [-2.235, 9.786, 13.208], [-4.22, 7.049, 13.238], [-4.428, 9.215, 13.614], [-6.367, 6.463, 13.624], [0.547, 3.684, 14.112], [2.505, 6.475, 14.132], [0.442, 7.983, 14.39], [-4.079, 4.892, 14.415], [-2.116, 7.678, 14.421], [-1.549, 5.217, 14.487], [2.47, 4.412, 15.548], [0.515, 1.635, 15.55], [-2.795, 10.208, 15.667], [-4.757, 7.442, 15.706], [-1.578, 3.127, 15.86], [0.391, 5.923, 15.87], [-0.474, 8.581, 16.352], [-2.466, 5.827, 16.387], [-2.575, 7.999, 16.835], [-4.551, 5.208, 16.83], [2.873, 6.21, 16.862], [0.91, 3.439, 16.852], [-4.39, 9.272, 17.527], [-6.355, 6.491, 17.528], [1.08, 7.493, 17.685], [-0.885, 4.717, 17.67], [-1.017, 6.89, 18.171], [-2.981, 4.119, 18.173], [-1.876, 9.571, 18.621], [-3.838, 6.797, 18.616], [1.307, 5.242, 18.767], [-0.652, 2.473, 18.774], [3.864, 5.512, 18.798], [1.904, 2.738, 18.781], [-1.952, 7.54, 20.104], [-3.908, 4.775, 20.108], [0.618, 7.811, 20.133], [-1.344, 5.036, 20.121], [-4.062, 9.022, 20.287], [-6.005, 6.267, 20.288], [2.944, 6.168, 20.74], [0.994, 3.379, 20.734], [0.854, 5.551, 21.216], [-1.103, 2.802, 21.23], [-1.541, 9.328, 21.354], [-3.513, 6.572, 21.361], [-0.955, 6.827, 22.015], [-2.916, 4.079, 22.023], [-3.324, 10.599, 22.06], [-5.304, 7.832, 22.118], [2.423, 4.464, 22.548], [0.449, 1.677, 22.552], [1.534, 7.146, 23.008], [-0.416, 4.402, 23.062], [-3.143, 8.397, 23.282], [-5.09, 5.586, 23.287], [-0.571, 8.629, 23.293], [-2.547, 5.906, 23.31]]}, "structure_relaxed_in_r2scan": {"lattice_angstrom": [[3.921, 5.545, 0.0], [-7.841, 5.545, 0.0], [0.203, 1.223, 39.509]], "species": ["Si", "V", "Si", "V", "V", "V", "Co", "Co", "Co", "Si", "Si", "Co", "Co", "Si", "Co", "Si", "Si", "Si", "Ge", "Si", "Ge", "Ge", "Ge", "Ge", "Si", "Ge", "Si", "Si", "Si", "Si", "Si", "Ge", "Ge", "Ge", "Si", "Si", "Si", "Ge", "Ge", "Ge", "Si", "Si", "Si", "Ge", "Ge", "Ge", "Si", "Si", "Si", "Ge", "Ge", "Ge", "Si", "Si", "Si", "Ge", "Ge", "Ge", "Si", "Si", "Si", "Ge", "Ge", "Ge", "Si", "Si", "Si", "Ge", "Ge", "Ge", "Si", "Si", "Si", "Ge", "Ge", "Ge", "Ge", "Si", "Si", "Ge", "Ge", "Si", "Si", "Ge", "Si", "Ge", "Si", "Ge", "Ge", "Ge", "Si", "Si", "Ge", "Si", "Co", "Co", "Co", "Si", "Si", "Co", "Co", "V", "V", "Si", "V", "V", "Si", "Si", "Si", "V", "V", "V", "V", "Co", "Co", "Si", "Si", "Co", "Co", "Co", "Co", "Si", "Si", "Co", "Co", "V", "V", "V", "V", "Si", "Si", "Si", "Si", "V", "V", "V", "V", "Co", "Co", "Si", "Si", "Co", "Co", "Co", "Co", "Si", "Si", "Co", "Co", "V", "V", "V", "V", "Si", "Si"], "cartesian_positions_angstrom": [[-0.685, 1.153, -15.047], [-3.969, 9.729, -15.006], [1.307, 3.895, -15.038], [-5.985, 6.965, -14.908], [-2.718, 2.616, -14.817], [-0.782, 5.34, -14.785], [-1.794, 8.05, -14.225], [-3.68, 5.366, -14.152], [1.644, 5.734, -13.784], [-5.77, 4.72, -13.717], [-3.876, 7.538, -13.678], [-0.169, 2.895, -13.569], [0.197, 0.344, -13.154], [-0.107, 7.027, -13.096], [2.37, 3.476, -13.053], [-2.031, 4.143, -13.0], [-1.552, 1.687, -12.286], [-6.464, 7.376, -12.086], [0.414, 4.64, -12.074], [-1.718, 8.359, -11.859], [-3.94, 4.555, -11.749], [-3.815, 9.695, -11.607], [-1.905, 7.006, -9.84], [1.989, 6.91, -9.869], [0.013, 5.547, -9.852], [-6.019, 6.913, -9.739], [-3.939, 5.747, -9.739], [-3.968, 10.988, -9.598], [-1.967, 2.804, -7.923], [-1.922, 8.339, -7.843], [1.909, 2.766, -7.813], [-3.908, 4.222, -7.871], [-0.007, 4.175, -7.87], [-3.943, 9.617, -7.709], [-3.91, 5.556, -5.881], [-7.863, 5.544, -5.847], [-0.002, 5.548, -5.895], [-1.943, 6.943, -5.886], [-5.898, 6.913, -5.873], [1.952, 6.957, -5.926], [-1.96, 8.317, -3.921], [-5.881, 8.317, -3.921], [-1.96, 2.772, -3.921], [-3.921, 4.158, -3.921], [-3.921, 9.703, -3.921], [0.0, 4.158, -3.921], [-3.921, 5.545, -1.96], [0.0, 0.0, -1.96], [0.0, 5.545, -1.96], [-1.96, 6.931, -1.96], [-5.881, 6.931, -1.96], [1.96, 6.931, -1.96], [-1.96, 8.317, 0.0], [-5.881, 8.317, 0.0], [-1.96, 2.772, 0.0], [-3.921, 4.158, 0.0], [-3.921, 9.703, 0.0], [0.0, 4.158, 0.0], [-3.921, 5.545, 1.96], [-7.841, 5.545, 1.96], [0.0, 5.545, 1.96], [-1.96, 6.931, 1.96], [-5.881, 6.931, 1.96], [1.96, 6.931, 1.96], [-1.96, 8.317, 3.921], [1.96, 2.772, 3.921], [-1.96, 2.772, 3.921], [-3.921, 4.158, 3.921], [-3.921, 9.703, 3.921], [0.0, 4.158, 3.921], [-3.927, 5.552, 5.866], [-7.834, 5.551, 5.906], [-0.025, 5.526, 5.853], [-1.968, 6.938, 5.89], [-5.864, 6.939, 5.886], [1.931, 6.906, 5.864], [-0.031, 4.022, 7.7], [-2.055, 2.769, 7.788], [-5.84, 8.326, 7.845], [-3.888, 9.72, 7.889], [-3.958, 4.218, 7.849], [-1.951, 8.323, 7.859], [-0.038, 5.363, 9.598], [1.86, 6.824, 9.634], [0.02, 0.142, 9.781], [-1.904, 6.863, 9.775], [-3.942, 5.598, 9.838], [-5.869, 7.109, 9.913], [-0.218, 4.35, 11.765], [-3.769, 4.144, 11.758], [1.553, 7.23, 11.964], [-1.198, 7.644, 11.961], [3.723, 5.445, 12.152], [1.849, 2.659, 12.161], [-2.469, 5.894, 12.618], [-1.915, 3.497, 13.143], [-0.004, 6.18, 13.211], [-2.19, 9.778, 13.207], [-4.212, 7.058, 13.235], [-4.388, 9.227, 13.651], [-6.342, 6.444, 13.674], [0.577, 3.664, 14.092], [2.531, 6.475, 14.12], [0.422, 8.006, 14.406], [-4.047, 4.892, 14.412], [-2.076, 7.68, 14.407], [-1.503, 5.188, 14.52], [2.47, 4.418, 15.557], [0.514, 1.642, 15.57], [-2.812, 10.219, 15.67], [-4.767, 7.445, 15.691], [-1.59, 3.109, 15.864], [0.408, 5.944, 15.876], [-0.472, 8.587, 16.39], [-2.457, 5.82, 16.387], [-2.576, 7.996, 16.823], [-4.552, 5.213, 16.827], [2.875, 6.212, 16.86], [0.921, 3.441, 16.85], [-4.389, 9.276, 17.544], [-6.355, 6.494, 17.55], [1.079, 7.497, 17.705], [-0.876, 4.714, 17.666], [-1.024, 6.89, 18.186], [-2.979, 4.131, 18.188], [-1.868, 9.565, 18.622], [-3.829, 6.799, 18.617], [1.316, 5.237, 18.783], [-0.641, 2.471, 18.792], [3.865, 5.513, 18.801], [1.904, 2.743, 18.785], [-1.961, 7.546, 20.119], [-3.92, 4.788, 20.12], [0.599, 7.827, 20.146], [-1.357, 5.045, 20.116], [-4.08, 9.034, 20.3], [-6.024, 6.285, 20.302], [2.944, 6.174, 20.742], [0.995, 3.384, 20.743], [0.844, 5.564, 21.222], [-1.115, 2.812, 21.239], [-1.551, 9.34, 21.356], [-3.524, 6.582, 21.367], [-0.975, 6.834, 22.04], [-2.932, 4.094, 22.046], [-3.342, 10.608, 22.082], [-5.312, 7.841, 22.14], [2.402, 4.473, 22.553], [0.436, 1.697, 22.559], [1.533, 7.151, 23.036], [-0.424, 4.412, 23.059], [-3.146, 8.395, 23.324], [-5.11, 5.596, 23.31], [-0.585, 8.643, 23.295], [-2.567, 5.911, 23.319]]}}, {"contact_face": "(011)", "contact_strains_percent": [2.8, -6.5], "area_angstrom2": 43.5, "formula": "Co18Ge28Si46V16", "electron_barrier_eV": 0.58, "hole_barrier_eV": 0.46, "interface_energy_J_per_m2": 1.56, "rough_electron_barriers_at_the_semiconductors_upper_and_lower_faces_from_the_field_in_its_middle_eV": [0.5, 0.65], "k_mesh": [6, 4, 1], "largest_force_eV_per_angstrom": 0.051, "relaxation_settled": true, "thickest_mixed_layer_angstrom": 0.0, "contact_atoms": 52, "contact_atoms_over_3.6_angstrom_from_the_semiconductors": 33, "structure_from_the_learned_potential": {"lattice_angstrom": [[0.0, 5.545, 0.0], [-7.841, 0.0, 0.0], [-1.045, -2.535, 41.157]], "species": ["V", "V", "V", "V", "Co", "Co", "Si", "Si", "Si", "Si", "Co", "Co", "Ge", "Si", "Si", "Ge", "Si", "Ge", "Ge", "Si", "Ge", "Si", "Si", "Ge", "Si", "Si", "Ge", "Ge", "Si", "Si", "Ge", "Ge", "Si", "Si", "Ge", "Ge", "Si", "Si", "Ge", "Ge", "Si", "Si", "Ge", "Ge", "Si", "Si", "Ge", "Ge", "Si", "Si", "Ge", "Ge", "Ge", "Ge", "Si", "Si", "Ge", "Si", "Si", "Ge", "Si", "Ge", "Ge", "Si", "Si", "Ge", "Si", "Ge", "Si", "Si", "Co", "Co", "V", "V", "V", "V", "Co", "Co", "Si", "Si", "Si", "Si", "Co", "Co", "V", "V", "V", "V", "Co", "Co", "Si", "Si", "Si", "Si", "Co", "Co", "V", "V", "V", "V", "Co", "Co", "Si", "Si", "Si", "Si", "Co", "Co"], "cartesian_positions_angstrom": [[-3.112, 2.325, -15.743], [-7.03, 5.426, -15.673], [-6.326, 2.577, -15.258], [-2.381, 5.118, -15.243], [-4.82, 0.494, -14.4], [-0.966, 1.679, -14.395], [-0.396, 3.874, -14.26], [-4.378, 3.74, -14.255], [-3.056, 1.454, -13.427], [-6.92, 0.9, -13.347], [-6.239, 4.35, -13.188], [-2.304, 3.559, -13.163], [-4.003, 4.946, -12.188], [-1.08, 1.99, -12.014], [-6.443, 2.596, -11.808], [-0.362, 4.397, -11.761], [-3.943, 0.119, -9.893], [-1.897, 1.344, -9.802], [-5.933, 1.424, -9.776], [-0.009, 5.482, -9.644], [-3.928, 4.189, -7.943], [-1.971, 2.791, -7.892], [-5.863, 2.766, -7.815], [-7.826, 4.103, -7.739], [-3.91, -0.024, -5.914], [-0.008, 0.025, -5.856], [-5.856, 1.372, -5.867], [-1.979, 1.404, -5.908], [-1.96, 2.772, -3.921], [-5.881, 2.772, -3.921], [-3.921, 4.158, -3.921], [0.0, 4.158, -3.921], [0.0, 0.0, -1.96], [-3.921, 0.0, -1.96], [-1.96, 1.386, -1.96], [-5.881, 1.386, -1.96], [-5.881, 2.772, 0.0], [-1.96, 2.772, 0.0], [0.0, 4.158, 0.0], [-3.921, 4.158, 0.0], [-3.921, 0.0, 1.96], [0.0, 0.0, 1.96], [-5.881, 1.386, 1.96], [-1.96, 1.386, 1.96], [-1.96, 2.772, 3.921], [-5.881, 2.772, 3.921], [-3.921, 4.158, 3.921], [0.0, 4.158, 3.921], [0.001, 0.003, 5.877], [-3.926, -0.009, 5.896], [-1.967, 1.385, 5.878], [-5.876, 1.385, 5.894], [-7.826, 4.14, 7.82], [-3.941, 4.167, 7.88], [-1.972, 2.783, 7.83], [-5.877, 2.749, 7.879], [-1.951, 1.334, 9.736], [-7.829, 5.536, 9.76], [-3.944, 5.563, 9.856], [-5.899, 1.426, 9.905], [-1.989, 2.674, 11.679], [-0.069, 4.192, 11.726], [-3.855, 4.111, 11.765], [-5.915, 2.846, 11.904], [-0.259, 0.099, 13.677], [-2.432, 1.625, 13.834], [-2.978, 4.691, 13.991], [-6.098, 1.703, 14.027], [-4.964, 4.092, 15.007], [-0.702, 3.855, 15.021], [-4.292, 0.707, 15.125], [-0.462, 1.751, 15.174], [-2.903, 2.931, 15.937], [-6.774, 5.395, 15.964], [-2.072, 0.102, 16.388], [-6.055, 2.559, 16.437], [-4.519, 4.664, 17.173], [-0.599, 3.544, 17.189], [-4.137, 1.272, 17.301], [-0.222, 1.381, 17.382], [-2.587, 4.027, 18.167], [-6.502, 4.2, 18.187], [-2.204, 1.874, 18.354], [-6.095, 0.797, 18.367], [-0.727, 5.319, 19.144], [-4.637, 2.88, 19.122], [-3.814, 0.115, 19.555], [-7.728, 2.556, 19.58], [-2.343, 3.561, 20.35], [-6.265, 4.653, 20.363], [-1.943, 1.408, 20.543], [-5.86, 1.26, 20.553], [-4.32, 4.034, 21.347], [-0.4, 4.18, 21.357], [-3.921, 1.881, 21.528], [-7.844, 0.788, 21.541], [-2.449, 5.324, 22.333], [-6.369, 2.887, 22.336], [-5.549, 0.102, 22.77], [-1.616, 2.556, 22.762], [-4.058, 3.555, 23.533], [-0.14, 4.662, 23.538], [-3.679, 1.418, 23.696], [-7.596, 1.263, 23.724], [-6.024, 4.021, 24.56], [-2.096, 4.17, 24.553], [-5.652, 1.872, 24.739], [-1.752, 0.784, 24.727]]}, "structure_relaxed_in_r2scan": {"lattice_angstrom": [[0.0, 5.545, 0.0], [-7.841, 0.0, 0.0], [-1.033, -2.518, 41.167]], "species": ["V", "V", "V", "V", "Co", "Co", "Si", "Si", "Si", "Si", "Co", "Co", "Ge", "Si", "Si", "Ge", "Si", "Ge", "Ge", "Si", "Ge", "Si", "Si", "Ge", "Si", "Si", "Ge", "Ge", "Si", "Si", "Ge", "Ge", "Si", "Si", "Ge", "Ge", "Si", "Si", "Ge", "Ge", "Si", "Si", "Ge", "Ge", "Si", "Si", "Ge", "Ge", "Si", "Si", "Ge", "Ge", "Ge", "Ge", "Si", "Si", "Ge", "Si", "Si", "Ge", "Si", "Ge", "Ge", "Si", "Si", "Ge", "Si", "Ge", "Si", "Si", "Co", "Co", "V", "V", "V", "V", "Co", "Co", "Si", "Si", "Si", "Si", "Co", "Co", "V", "V", "V", "V", "Co", "Co", "Si", "Si", "Si", "Si", "Co", "Co", "V", "V", "V", "V", "Co", "Co", "Si", "Si", "Si", "Si", "Co", "Co"], "cartesian_positions_angstrom": [[-3.136, 2.316, -15.723], [-7.031, 5.424, -15.65], [-6.344, 2.562, -15.246], [-2.363, 5.133, -15.276], [-4.799, 0.478, -14.385], [-0.976, 1.67, -14.405], [-0.424, 3.886, -14.258], [-4.384, 3.753, -14.267], [-3.058, 1.442, -13.428], [-6.914, 0.92, -13.34], [-6.25, 4.358, -13.202], [-2.343, 3.538, -13.173], [-4.086, 4.851, -12.152], [-1.09, 1.997, -12.034], [-6.458, 2.632, -11.814], [-0.4, 4.404, -11.766], [-3.935, 0.116, -9.881], [-1.87, 1.344, -9.8], [-5.933, 1.442, -9.785], [-0.001, 5.47, -9.64], [-3.926, 4.189, -7.933], [-1.961, 2.797, -7.888], [-5.86, 2.766, -7.803], [-7.814, 4.106, -7.732], [-3.908, -0.02, -5.91], [-0.003, 0.026, -5.856], [-5.853, 1.371, -5.864], [-1.978, 1.404, -5.909], [-1.96, 2.772, -3.921], [-5.881, 2.772, -3.921], [-3.921, 4.158, -3.921], [0.0, 4.158, -3.921], [0.0, 0.0, -1.96], [-3.921, 0.0, -1.96], [-1.96, 1.386, -1.96], [-5.881, 1.386, -1.96], [-5.881, 2.772, 0.0], [-1.96, 2.772, 0.0], [0.0, 4.158, 0.0], [-3.921, 4.158, 0.0], [-3.921, 0.0, 1.96], [0.0, 0.0, 1.96], [-5.881, 1.386, 1.96], [-1.96, 1.386, 1.96], [-1.96, 2.772, 3.921], [-5.881, 2.772, 3.921], [-3.921, 4.158, 3.921], [0.0, 4.158, 3.921], [0.001, -0.001, 5.876], [-3.924, -0.012, 5.889], [-1.967, 1.385, 5.878], [-5.876, 1.379, 5.888], [-7.824, 4.13, 7.815], [-3.945, 4.155, 7.865], [-1.968, 2.778, 7.833], [-5.879, 2.741, 7.868], [-1.94, 1.31, 9.722], [-7.825, 5.509, 9.761], [-3.939, 5.55, 9.831], [-5.899, 1.409, 9.886], [-1.998, 2.647, 11.66], [-0.077, 4.17, 11.741], [-3.834, 4.111, 11.747], [-5.909, 2.822, 11.885], [-0.295, 0.105, 13.684], [-2.445, 1.661, 13.852], [-2.949, 4.682, 13.981], [-6.099, 1.733, 14.035], [-4.935, 4.089, 15.017], [-0.616, 3.856, 15.048], [-4.285, 0.69, 15.102], [-0.457, 1.756, 15.165], [-2.887, 2.963, 15.948], [-6.71, 5.438, 15.958], [-2.07, 0.087, 16.336], [-6.08, 2.579, 16.382], [-4.538, 4.679, 17.178], [-0.599, 3.558, 17.204], [-4.137, 1.284, 17.281], [-0.232, 1.389, 17.38], [-2.586, 4.061, 18.179], [-6.498, 4.189, 18.2], [-2.21, 1.907, 18.359], [-6.095, 0.797, 18.364], [-0.715, 5.341, 19.165], [-4.624, 2.88, 19.129], [-3.823, 0.134, 19.558], [-7.754, 2.571, 19.585], [-2.345, 3.563, 20.354], [-6.266, 4.683, 20.364], [-1.949, 1.42, 20.55], [-5.873, 1.281, 20.553], [-4.323, 4.056, 21.347], [-0.396, 4.179, 21.366], [-3.926, 1.906, 21.542], [-7.847, 0.786, 21.563], [-2.433, 5.336, 22.325], [-6.353, 2.893, 22.342], [-5.57, 0.112, 22.773], [-1.629, 2.569, 22.789], [-4.056, 3.555, 23.527], [-0.133, 4.681, 23.539], [-3.684, 1.408, 23.703], [-7.597, 1.283, 23.744], [-6.021, 4.027, 24.57], [-2.097, 4.204, 24.55], [-5.649, 1.888, 24.746], [-1.747, 0.796, 24.744]]}}], "notes_on_the_results": {"notes": ["the search could add or remove atoms at the chemical potentials given, as if from a reservoir, and the interface energy includes what that gained; had the two crystals been their only source, with pure elements left over, the same cells would give 1.56 J/m², or less if those elements reacted in turn"]}, "run_times": ["structure search with the learned potential PET-MAD, 3 runs (108 to 280 atoms): 391 to 979 s each on 16 vCPUs (AMD EPYC, Intel Xeon).", "r²SCAN relaxation in our DFT code (280 atoms): 255 s on 60 vCPUs (AMD EPYC).", "r²SCAN single point in our DFT code (280 atoms): 2,349 s on 60 vCPUs (Intel Xeon).", "r²SCAN relaxation in our DFT code, 2 runs (108 to 155 atoms): 96 to 113 s each on 16 vCPUs (AMD EPYC).", "r²SCAN single point in our DFT code, 2 runs (108 to 155 atoms): 210 to 272 s each on 16 vCPUs (AMD EPYC)."]}